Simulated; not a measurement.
{"formula": "Y3Co2Ni7", "space_group": "R-3m", "property": "Bader charges", "method": {"name": "r²SCAN, with Bader's analysis of the density", "program": "our DFT code", "known_error": "In our tests on over 100 crystals, our DFT code's and VASP's mean charges of an element differed by 0.01 e in the median, and by about 0.3 e at most, in perchlorates, where our DFT code's match a calculation with all the electrons."}, "notes": ["Sites are numbered by element in the order of the structure's list, and are given only where an element's atoms differ by 0.05 e or more.", "A Bader charge is not an oxidation state: in a salt it's usually smaller, and in an alloy it also counts how the atoms share the space.", "Our own script averages the atoms' charges, and gives any maximum of the density on a bond between two like atoms of a non-metal or metalloid to those atoms.", "Electrons between the atoms, as in an electride, count as an atom's unless the density has a maximum there.", "The remaining notes are on the crystal's structure and ground state.", "r²SCAN puts the magnetic metals Cr, Fe and Co too low in energy beside many of their compounds, so one that has been made can seem unstable, most of all where that element is among its competing phases.", "r²SCAN can give a metal moments that are too large, or that the real one lacks, and can choose the wrong order."], "values": {"mean_charges_e": {"Y": 1.57, "Co": -0.19, "Ni": -0.62}, "charges_of_unlike_sites_e": {"Y1": 1.66, "Y2": 1.53, "Ni1": -0.72, "Ni2": -0.6}, "mean_basin_volumes_Å3": {"Y": 14.4, "Co": 13.0, "Ni": 14.6}}, "structure": {"cell": {"a": 4.946, "c": 24.238}, "sites": [["Y", "3a", 0, 0, 0], ["Y", "6c", 0, 0, 0.1385], ["Co", "6c", 0, 0, 0.3311], ["Ni", "3b", 0, 0, 0.5], ["Ni", "18h", 0.1674, 0.8326, 0.2523]], "relaxed_in": "r²SCAN", "starting_structure": "a calculated one from the Alexandria database"}, "ground_state": {"method": "r²SCAN", "program": "our DFT code", "energy_above_hull_meV_per_atom": 31, "magnetic_order": "ferromagnetic"}, "run_times": {"this_property": ["Our DFT code, r²SCAN single point with Bader charges (12 atoms, 512 k-points, spin-polarised): 86 s on 16 vCPUs (Intel Xeon)."]}}